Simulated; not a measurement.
{"formula": "YFeSi2", "space_group": "P2_1/m", "property": "Bader charges", "method": {"name": "r²SCAN, with Bader's analysis of the density", "program": "our DFT code", "known_error": "In our tests on over 100 crystals, our DFT code's and VASP's mean charges of an element differed by 0.01 e in the median, and by about 0.3 e at most, in perchlorates, where our DFT code's match a calculation with all the electrons."}, "notes": ["Sites are numbered by element in the order of the structure's list, and are given only where an element's atoms differ by 0.05 e or more.", "A Bader charge is not an oxidation state: in a salt it's usually smaller, and in an alloy it also counts how the atoms share the space.", "Our own script averages the atoms' charges, and gives any maximum of the density on a bond between two like atoms of a non-metal or metalloid to those atoms.", "Electrons between the atoms, as in an electride, count as an atom's unless the density has a maximum there."], "caution": "The crystal's structure or ground state is in some doubt; see the notes after the results.", "structure": {"cell": {"a": 4.259, "b": 3.958, "c": 7.946, "beta": 103.48}, "sites": [["Y", "2e", 0.1058, 0.25, 0.2076], ["Fe", "2e", 0.3848, 0.25, 0.6109], ["Si", "2e", 0.4558, 0.25, 0.9024], ["Si", "2e", 0.8274, 0.25, 0.505]], "relaxed_in": "r²SCAN", "starting_structure": "a calculated one, made by putting other elements into a structure from the Materials Project or the Crystallography Open Database and relaxing it with the learned potential PET-OMat"}, "values": {"mean_charges_e": {"Y": 1.66, "Fe": -0.67, "Si": -0.49}, "charges_of_unlike_sites_e": {"Si1": -0.88, "Si2": -0.11}, "mean_basin_volumes_Å3": {"Y": 14.9, "Fe": 14.2, "Si": 18.0}}, "ground_state": {"method": "r²SCAN", "program": "our DFT code", "energy_above_hull_meV_per_atom": 0, "magnetic_order": "antiferromagnetic"}, "notes_on_the_results": {"notes": ["The remaining notes are on the crystal's structure and ground state.", "Learned potentials relaxed some other structures of this formula and put them higher, and DFT didn't calculate them, so one may still be lower.", "DFT often gives a metal weak moments that the real one lacks, so this one's may not be real.", "In its magnetic order, a distortion shifts atoms by up to 0.01 Å, which is averaged out in the structure that is given."]}, "run_times": {"this_property": ["Our DFT code, r²SCAN single point with Bader charges (32 atoms, 192 k-points, spin-polarised): 15 min on 16 vCPUs (AMD EPYC)."]}}